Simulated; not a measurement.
{"formula": "CdSbI", "space_group": "P2_1/m", "property": "band gap", "method": {"name": "HSE06, without phonons or spin–orbit coupling, but for the values that name the coupling", "program": "dft", "known_error": "In our tests on 31 oxides and halides of Zn, Cd, Ga, In, Ge, Sn or Sb, HSE06's gap was nearly always narrower than the measured one, by 0.55 eV on average."}, "notes": ["The change that spin–orbit coupling makes to the gap is from HSE06 made self-consistent with it.", "Coordinates of k are in the reciprocal axes of the conventional cell."], "structure": {"cell": {"a": 4.903, "b": 4.283, "c": 10.977, "beta": 100.02}, "sites": [["Cd", "2e", 0.0394, 0.25, 0.2127], ["Sb", "2e", 0.4992, 0.25, 0.0851], ["I", "2e", 0.7889, 0.25, 0.6229]], "relaxed_in": "r²SCAN+rVV10", "starting_structure": "a calculated one from the Alexandria database"}, "values": {"band_gap_eV": 0.97, "gap_type": "direct", "valence_top_at": "zone-boundary point k = (0, 0, 0.5)", "conduction_bottom_at": "zone-boundary point k = (0, 0, 0.5)", "least_direct_gap_eV": 0.97, "band_gap_with_spin_orbit_eV": 0.89, "least_direct_gap_with_spin_orbit_eV": 0.89}, "ground_state": {"method": "r²SCAN+rVV10", "program": "dft", "energy_above_hull_meV_per_atom": 40, "band_gap_eV": 0.61, "band_gap_with_spin_orbit_eV": 0.54, "magnetic_order": "none"}, "notes_on_the_results": {"notes": ["The coupling changes the ground state's gap by at most a third, and on average narrows its direct gaps by under a third of the least one, so the bands are taken not to be inverted by it."]}, "run_times": {"this_property": ["HSE06 single point with band energies, 4 runs (6 atoms): from 10 s (24 k-points, bands at 5 k-points) to 21 s (64 k-points, bands at 3 k-points) on 16 vCPUs, summing to 61 s.", "HSE06+SOC single point with band energies, 2 runs (6 atoms, 50 k-points, bands at 1 k-point): 58 s to 2.4 min each on 16 vCPUs.", "Together these used 70 vCPU-minutes."]}}